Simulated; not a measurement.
{"formula": "Ag2ScGaSe4", "space_group": "I-4", "property": "Pockels effect", "method": {"name": "r²SCAN perturbation theory for χ⁽²⁾, the Raman tensors and the Born charges, and r²SCAN+rVV10 finite displacements for the vibrations at Γ, in a clamped cell at 0 K and at low optical frequency", "program": "The DFT code, with our own scripts for combining those by Veithen, Gonze and Ghosez's formula", "known_error": "In our tests on ten bulk crystals with gaps over 1.5 eV in r²SCAN, a main entry was typically 16% from the measured one and 0.6 to 1.3 times it, but three or four times off against films of AlN and GaN, and other entries were rougher."}, "notes": ["r is in Voigt's notation, with x, y and z along a, b and c. Symmetry gives the entries that aren't listed, and all change sign in the inverted crystal.", "Each largest value is over all polarisations of the light and directions of the field. The field's sense, which isn't given, is the one that makes r positive, and its parts' signs follow that.", "A field E changes the refractive index n by −n³rE/2.", "The remaining notes are on the crystal's structure and ground state.", "r²SCAN+rVV10 puts Cu's and Ag's filled d levels too high, so such a compound's gap is typically 0.6 to 1.1 eV too narrow, and can close."], "structure": {"cell": {"a": 5.967, "c": 11.615}, "sites": [["Ag", "2a", 0, 0, 0], ["Ag", "2c", 0, 0.5, 0.25], ["Sc", "2b", 0, 0, 0.5], ["Ga", "2d", 0, 0.5, 0.75], ["Se", "8g", 0.2278, 0.263, 0.63]], "relaxed_in": "r²SCAN+rVV10", "starting_structure": "a calculated one from the Alexandria database"}, "values": {"largest_r_pm_per_V": 7.29, "largest_n3r_pm_per_V": 133, "largest_n3r_over_the_permittivity_along_the_field_pm_per_V": 13.6, "of_the_largest_r": {"light_polarised": "at θ = 54° from z and φ = −39° from x", "field": "at θ = 57° from z and φ = −40° from x", "electrons_part_pm_per_V": 4.79, "ions_part_pm_per_V": 2.5, "clamped_permittivity_along_the_field": 9.82, "vibrations_that_give_most": [{"frequency_cm-1": 274, "part_pm_per_V": 0.63, "kinetic_energy": "70% on Sc and 30% on Se"}, {"frequency_cm-1": 72, "part_pm_per_V": 0.39, "kinetic_energy": "39% on Se, 30% on Ag, 16% on Ga and 14% on Sc"}, {"frequency_cm-1": 155, "part_pm_per_V": 0.35, "kinetic_energy": "68% on Se and 29% on Ag"}]}, "r_pm_per_V": {"r41": -6.25, "r63": -6.03, "r13": 1.3, "r51": 1.26}, "electrons_parts_pm_per_V": {"r41": -4.1, "r63": -4.06, "r13": 0.72, "r51": 0.73}, "ions_parts_pm_per_V": {"r41": -2.15, "r63": -1.96, "r13": 0.58, "r51": 0.54}, "refractive_indices_for_light_polarised": {"across c": 2.639, "along c": 2.628}}, "ground_state": {"method": "r²SCAN+rVV10", "program": "dft", "energy_above_hull_meV_per_atom": 101, "magnetic_order": "none"}, "notes_on_the_results": {"notes": ["The electrons' response keeps r²SCAN's own gap, which is about 1.8 eV on its k-mesh, though a mesh can miss the band edges. The cell is clamped, as above its acoustic resonances, so the part that a piezoelectric strain adds is left out.", "The product n³r is largest for about the same light and field as r.", "The ratio of n³r to the clamped permittivity along the field is largest for about the same light and field as r."]}, "run_times": {"this_property": ["r²SCAN DFPT Raman tensors and χ⁽²⁾ with their ground state (8 atoms, 4×4×4 k-mesh, 7×7×7 k-mesh for the density and further k-points of its own for the field's response): 4.5 min on 16 vCPUs (Intel Xeon).", "r²SCAN+rVV10 finite-difference Γ-point phonons with their ground state (8 atoms, 75 k-points): 50 s on 16 vCPUs (Intel Xeon).", "r²SCAN DFPT permittivity and Born charges with their ground state (8 atoms, 75 k-points, further k-points of its own for the field's response): 51 s on 16 vCPUs (Intel Xeon).", "Together these used 1.7 vCPU-hours."]}}